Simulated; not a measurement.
{"formula": "Pb2Mn3O8", "space_group": "C2/m", "property": "band gap", "method": {"name": "HSE06, without phonons or spin–orbit coupling, but for the values that name the coupling", "program": "dft", "known_error": "In our tests on 44 magnetic insulators of 3d metals, HSE06 missed the measured gap, mostly an edge of absorption, by 0.7 eV on average, and was usually too wide."}, "notes": ["The least direct gap is taken within one spin.", "HSE06's band edges were sought on its k-mesh, at points where the ground state's bands lie at or near their edges, and where its own levels pointed to a narrower gap. So a place that symmetry doesn't fix is usually taken from those bands, and is only rough.", "That is with the moments along c, and is only an estimate, since a magnet's band edges may be other states in the two methods.", "Coordinates of k are in the reciprocal axes of the conventional cell.", "The remaining notes are on the crystal's structure and ground state.", "r²SCAN+U+rVV10 can choose the wrong magnetic order, or give one to a crystal that really has none."], "values": {"band_gap_eV": 2.08, "gap_type": "indirect", "valence_top_at": "zone-boundary point k = (1, 0, 0)", "conduction_bottom_at": "near k = (0.1, 0.39, −0.28)", "least_direct_gap_eV": 2.26, "least_direct_gap_at": "zone-boundary point k = (1, 0, 0)", "band_gap_with_spin_orbit_eV": 2.04, "sizes_of_the_largest_moments_within_atomic_spheres_μB": {"Mn": 2.64}}, "structure": {"cell": {"a": 12.397, "b": 5.797, "c": 4.986, "beta": 109.56}, "sites": [["Pb", "4i", 0.3003, 0, 0.8361], ["Mn", "2a", 0, 0, 0], ["Mn", "4h", 0, 0.2537, 0.5], ["O", "4i", 0.0842, 0, 0.3987], ["O", "4i", 0.4071, 0, 0.5381], ["O", "8j", 0.0861, 0.2269, 0.89]], "relaxed_in": "r²SCAN+U+rVV10 (U = 1.7 eV on Mn)", "starting_structure": "a calculated one, made by putting other elements into a structure from the Materials Project or the Crystallography Open Database and relaxing it with the learned potential PET-OMat"}, "ground_state": {"method": "r²SCAN+U+rVV10", "program": "dft", "energy_above_hull_meV_per_atom": 0, "band_gap_eV": 1.3, "band_gap_with_spin_orbit_eV": 1.27, "magnetic_order": "ferromagnetic"}, "notes_on_the_results": {"notes": ["Both edges belong to the majority spin.", "The gap with spin–orbit coupling is HSE06's, less the 0.04 eV that the coupling takes from the gap in r²SCAN+U+rVV10 on this structure."]}, "run_times": {"this_property": ["HSE06 single point with band energies (13 atoms, 48 k-points, bands at 5 k-points, spin-polarised): 22 s on 16 vCPUs (Intel Xeon 6975P-C)."]}}